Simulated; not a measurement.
{"formula": "Cu(C3H4O3N)2·2H2O", "space_group": "P-1", "property": "refractive index and optical absorption", "method": {"name": "r²SCAN+rVV10 by independent particles, moved to HSE06's gap, without excitons, local fields, phonons or spin–orbit coupling", "program": "dft", "known_error": "We have no test on magnets, and in our tests on 54 other crystals with direct gaps over 1.2 eV, it missed the refractive index measured below the gap by 3% on average."}, "notes": ["The onsets share the error of HSE06's gap. In our tests on nine magnetic oxides of copper, HSE06's gap was always wider than the measured one, by 1.4 eV on average.", "Coordinates of k are in the reciprocal axes of the conventional cell.", "The remaining notes are on the crystal's structure and ground state.", "Another structure of this formula may hold other molecules, as an isomer does, and then isn't a form of the same compound.", "r²SCAN binds monovalent Cu in oxides too weakly against divalent Cu and the metal, by about 0.1 eV for each Cu atom in our test against measurement. So it makes Cu₂O unstable against CuO and Cu, though the real one is stable.", "Without a U, the gap in r²SCAN+rVV10 of a compound with moments on an open d shell can be several times too narrow.", "r²SCAN+rVV10 can choose the wrong magnetic order, or give one to a crystal that really has none."], "caution": "Some of these results are doubtful; see the notes after them.", "values": {"refractive_index_at_long_wavelengths": 1.64, "electronic_permittivity": 2.68, "refractive_index_at_589_nm": 1.66, "refractive_index_at_589_nm_by_polarisation": {"at 52° from a": 1.45, "at 30° from c": 1.65, "at 30° from b": 1.85}, "birefringence_at_long_wavelengths": 0.379, "birefringence_at_589_nm": 0.406, "abbe_number": 44, "onset_of_direct_absorption_at_1_per_μm_eV": 5.54, "onset_above_band_gap_eV": 1.38, "onset_of_direct_absorption_at_10_per_μm_eV": 5.69, "direct_absorption_at_589_nm_per_μm": 0, "efficiency_of_an_ideal_solar_cell_0.5_μm_thick_by_direct_absorption_percent": 0.0}, "structure": {"cell": {"a": 4.744, "b": 6.314, "c": 8.708, "alpha": 86.96, "beta": 89.33, "gamma": 72.67}, "sites": [["N", "2i", 0.1855, 0.9449, 0.7872], ["H", "2i", -0.0036, 0.7797, 0.483], ["H", "2i", 0.2661, 0.5476, 0.559], ["H", "2i", 0.3483, 0.6058, 0.163], ["H", "2i", 0.3612, 0.7969, 0.5117], ["H", "2i", 0.4327, 0.1394, 0.7779], ["H", "2i", 0.4266, 0.3127, 0.955], ["Cu", "1a", 0, 0, 0], ["C", "2i", 0.0898, 0.3054, 0.1926], ["C", "2i", 0.1068, 0.7983, 0.7153], ["C", "2i", 0.191, 0.7285, 0.5579], ["O", "2i", 0.1503, 0.2405, 0.0552], ["O", "2i", 0.1815, 0.4459, 0.2517], ["O", "2i", 0.3596, 0.0457, 0.7061], ["O", "2i", 0.4157, 0.7324, 0.1211]], "relaxed_in": "r²SCAN+rVV10", "starting_structure": "a measured one from the Crystallography Open Database"}, "ground_state": {"method": "r²SCAN+rVV10", "program": "dft", "energy_above_hull_meV_per_atom": 250, "magnetic_order": "ferromagnetic", "kind_of_order_is_decided_in_this_method": false}, "notes_on_the_results": {"notes": ["Every transition is moved up by 2.69 eV, which makes the least direct gap 4.30 eV, as in HSE06. The band gap in HSE06 is 4.16 eV, and without a phonon or the flip of a spin nothing is absorbed between the two.", "The transition across r²SCAN+rVV10's least direct gap, at a point near k = (0.04, 0.13, 0.17), is forbidden or nearly so: its Kane energy 2|p|²/m is under 0.01 eV. The first transition at that point whose mean Kane energy is 1 eV or more lies 2.93 eV higher.", "Direct absorption that is under 1 per μm, but can still matter in a thick piece, begins at the least direct gap of 4.30 eV.", "Some polarisation reaches 1 per μm at 5.43 eV, and at 5.68 eV all of them do, a spread of 0.26 eV. The first polarisation lies at 24° from c and the last at 34° from c, 41° apart. In between, the strongest absorption falls back to 1.7 per μm, at 5.58 eV.", "Up to 11 eV, the mean ε₂, smoothed by 0.1 eV, has peaks of 0.96 at 5.8 eV, 3.7 at 6.6 eV and 2.0 at 10.4 eV.", "The shift exceeds the gap that it corrects, so the strength of the absorption near the edge is uncertain. Where that absorption is strong, the index is uncertain too, even at long wavelengths. In a magnet one shift for all transitions is crude, and those within an ion's own shell, which colour many such crystals, are missing. Local fields, which are strong in a molecule or a molecular ion, would lower the index most along its bonds, and can halve the birefringence, though they hardly changed a carbonate's.", "The remaining notes are on the crystal's structure and ground state.", "Its volume ends 6% smaller than in the measured structure from which it began. The calculation leaves out thermal and zero-point expansion.", "Another structure of this formula, a measured one (COD 7203404) in space group Fdd2, lies 168 meV per atom below the crystal.", "The magnetic order is undecided, since the lowest states are too close to rank with confidence.", "The gap depends on the order: in r²SCAN+rVV10 and on the same k-points, another state, with opposed spins and no net moment, has a gap that is 0.08 eV wider."]}, "run_times": {"this_property": ["HSE06 single point with band energies (29 atoms, 32 k-points, bands at 6 k-points, spin-polarised): 44 s on 16 vCPUs (AMD EPYC).", "r²SCAN+rVV10 single point with independent-particle optics (29 atoms, 168 k-points, 122 bands, k·p interpolation between the k-points, spin-polarised): 60 s on 16 vCPUs (AMD EPYC).", "r²SCAN+rVV10 single point with independent-particle optics (29 atoms, 168 k-points, 1 k-point for the optics, 37 empty bands, spin-polarised): 62 s on 16 vCPUs (AMD EPYC).", "Together these used 44 vCPU-minutes."]}}